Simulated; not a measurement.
{"formula": "Tl2Ba2CaCu2O8", "space_group": "I4/mmm", "property": "relaxed structure and ground state", "method": {"name": "LDA", "program": "dft", "in_general": "The crystal is relaxed with density functional theory in a plane-wave PAW code, using LDA, the local density approximation, with spin. DFT starts from a learned potential's guess (PET-MAD or PET-OMat) where that lies near the starting structure, and from the starting structure too where the guess goes far. A few collinear magnetic orders are tried wherever a moment survives, and the relaxation keeps the starting symmetry unless such an order lowers it. All this is at 0 K, for perfectly ordered crystals, without zero-point energy, spin–orbit coupling, a Hubbard U or long-range dispersion forces.", "caveats": ["Its PAW files were made for PBE, and in tests two programs' LDA formation energies typically differed by 0.01 eV per atom, and by 0.02 in oxides."]}, "structure": {"cell": {"a": 3.763, "c": 29.444}, "sites": [["Tl", "4e", 0, 0, 0.2884], ["Ba", "4e", 0, 0, 0.1173], ["Ca", "2a", 0, 0, 0], ["Cu", "4e", 0, 0, 0.4499], ["O", "4e", 0, 0, 0.2187], ["O", "4e", 0, 0, 0.3563], ["O", "8g", 0, 0.5, 0.0518]], "relaxed_in": "LDA", "starting_structure": "a calculated one from the Materials Project", "before_relaxation": {"space_group": "I4/mmm", "cell": {"a": 3.889, "c": 30.404}, "sites": [["Tl", "4e", 0, 0, 0.2877], ["Ba", "4e", 0, 0, 0.1172], ["Ca", "2a", 0, 0, 0], ["Cu", "4e", 0, 0, 0.4494], ["O", "4e", 0, 0, 0.2193], ["O", "4e", 0, 0, 0.3544], ["O", "8g", 0, 0.5, 0.0521]]}}, "values": {"volume_Å3_per_atom": 13.9, "density_g_per_cm3": 7.8, "formation_energy_eV_per_atom": -1.811, "band_gap_eV": 0.0, "magnetic_order": "none"}, "notes_on_the_results": {"notes": ["Relaxed Tl₂Ba₂CaCu₂O₈: space group I4/mmm, 15 atoms in the primitive cell, 13.90 Å³ per atom, 7.80 g/cm³", "Neighbours: Tl has 6 O (1 at 2.00, 1 at 2.05 and 4 at 2.67 Å, the nearest two 180° apart). Ba has 9 O (4 at 2.70, 4 at 2.77 and 1 at 2.98 Å). Ca has 8 O at 2.42 Å [CaO₈ cube]. Cu has 5 O (4 at 1.88 and 1 at 2.75 Å) [CuO₄ square]. O1 has 5 Tl (1 at 2.05 and 4 at 2.67 Å) and 1 Ba at 2.98 Å. O2 has 1 Tl at 2.00 Å, 1 Cu at 2.75 Å and 4 Ba at 2.77 Å. O3 has 2 Cu at 1.88 Å (177° apart), 2 Ca at 2.42 Å and 2 Ba at 2.70 Å. The shortest Cu–Cu distance is 2.95 Å, Ca–Cu 3.04 Å, Ba–Cu 3.32 Å, Ba–Ca 3.45 Å, Tl–Tl 3.49 Å, Ba–Ba 3.76 Å, Ca–Ca 3.76 Å and Tl–Ba 3.84 Å.", "Formation energy: −1.811 eV per atom, from hcp Tl (space group P6_3/mmc), bcc Ba (space group Im-3m), fcc Ca (space group Fm-3m), fcc Cu (space group Fm-3m) and O₂ molecules.", "Magnetism: no moments. No lower state came from starting with parallel or opposed spins. The first, coarse run had moments, which died in the relaxation.", "Band gap (LDA): none, so it is a metal. The density of states at the Fermi level, averaged over about 0.1 eV, is 0.16 per eV per atom."]}, "run_times": {"this_calculation": ["LDA single point, 9 runs: from 13 s (15 atoms, 81 k-points, light settings) to 52 s (30 atoms, 64 k-points, spin-polarised, light settings) on 4 vCPUs (Intel Xeon), summing to 3.8 min.", "LDA single point, 3 runs (30 atoms, spin-polarised, light settings): from 9 s to 37 s (both of those: 64 k-points) on 16 vCPUs, summing to 58 s.", "LDA relaxation, 2 runs (15 atoms, 200 k-points, spin-polarised, 6 steps): 8 to 16 s each on 16 vCPUs (AMD EPYC).", "LDA single point with band energies (15 atoms, 256 k-points, bands at 151 k-points): 8 s on 16 vCPUs (AMD EPYC).", "Together these used 39 vCPU-minutes."]}}